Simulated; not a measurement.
{"formula": "Ni4AgIn", "space_group": "F-43m", "property": "optical response and colour of a metal", "method": {"name": "r²SCAN", "program": "dft", "known_error": "In our tests on 21 metals, its reflectance near 633 nm missed the measured one by 4 percentage points in the median, but by 19 to 28 in copper, TiN and AuAl₂, and in an earlier test by 38 in VN."}, "notes": ["The spectrum is that of independent particles, without local fields or spin–orbit coupling. The free electrons' damping isn't calculated, but taken as 0.1 eV. The transitions between bands are smeared by 0.1 eV, and their lifetimes, which would smooth peaks and dips, are left out.", "A reflectance is a flat surface's at normal incidence, and the colour is that of its mirror reflection in daylight. They and ε are means over polarisations. The film is free-standing and has that mean ε, and the sunlight is AM1.5G. The sphere is far smaller than the wavelength, and a value for a range is a mean over photon energy.", "These are the figures of the magnetic order that is given, and can change much with that order. The plasma energy and colour can be far off if the moments are false.", "The lowest plasmon is taken as the first energy at which ε₁ rises through zero with an ε₂ under 2, or under 5 if that zero is sharp. The strongest peak of energy loss can lie far higher. Over 8 eV ε₁ often grazes zero, so the plasmon can be many eV wide, and another zero could have counted. Its energy hasn't been tested against measurement."], "caution": "The crystal's structure or ground state is in some doubt; see the notes after the results.", "structure": {"cell": {"a": 6.801}, "sites": [["Ni", "16e", 0.6251, 0.6251, 0.6251], ["Ag", "4a", 0, 0, 0], ["In", "4c", 0.25, 0.25, 0.25]], "relaxed_in": "r²SCAN", "starting_structure": "a calculated one from the Alexandria database"}, "values": {"unscreened_plasma_energy_of_free_electrons_eV": 5.37, "lowest_plasmon_eV": 10.92, "interband_onset_eV": null, "reflectance_percent": {"450 nm": 53, "550 nm": 64, "633 nm": 66, "650 nm": 66}, "permittivity_at_633_nm": {"ε1": -10, "ε2": 17}, "interband_ε2": {"0.5 eV": 79, "0.75 eV": 43, "1 eV": 28, "1.25 eV": 28, "1.5 eV": 22, "2 eV": 16, "3 eV": 7.6, "5 eV": 4.6}, "plasmonic_quality_−ε1/ε2_at_633_nm": 0.63, "colour_CIELAB": {"L*": 83, "a*": -1, "b*": 9, "C*": 9}, "sunlight_absorbed_by_an_opaque_piece_percent": 32, "daylight_through_a_10_nm_film_percent": 29, "absorption_of_a_small_sphere_in_water_um2_per_um3": {"400 to 700 nm": 23, "700 to 1350 nm": 4.5}, "mean_interband_ε2_from_800_to_2500_nm": 36}, "ground_state": {"method": "r²SCAN", "program": "dft", "energy_above_hull_meV_per_atom": 128, "magnetic_order": "ferromagnetic", "kind_of_order_is_decided_in_this_method": false}, "notes_on_the_results": {"notes": ["The mean ε₁ first rises through zero at 3.63 eV, but with an ε₂ of 9.2 that is too damped to count as a plasmon. The lowest zero that is sharp, or has little loss, is the plasmon at 10.92 eV.", "Up to 8 eV, the mean ε₂ of the transitions between bands has local peaks of 11 at 4.0 eV and 5.0 at 6.4 eV. It is already over 1 at 0.3 eV, the lowest energy that is looked at, so no onset is given. A clear window, in which it stays under 1 just above the plasmon, is looked for only where the plasmon lies under 5 eV.", "The absorption of a small sphere of it in water has no strong, clear peak between 0.5 and 5 eV, but rises to 115 μm² per μm³ by 5 eV. The sphere's plasmon needs ε₁ near −3.5 and a small ε₂.", "The remaining notes are on the crystal's structure and ground state.", "The magnetic order is undecided, since the lowest states are too close to rank with confidence. DFT often gives a metal weak moments that the real one lacks, so this one's may not be real."]}, "run_times": {"this_property": ["r²SCAN single point with independent-particle optics (6 atoms, 10×10×10 k-mesh, 100 bands, k·p interpolation between the k-points, spin-polarised): 57 s on 4 vCPUs (Intel Xeon)."]}}